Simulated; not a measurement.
{"material": "amorphous Ta₅₃Ti₄₇ oxide", "family": "amorphous high-κ oxides", "design": {"base": "Ta", "second": "Ti", "second_percent": 47, "third": null, "third_percent": 0, "fourth": null, "fourth_percent": 0, "nitrogen": 0}, "nominal_atomic_percent": {"O": 69.37, "Ta": 16.23, "Ti": 14.4}, "method": "One cell of this glass, which learned potentials quenched from the melt and DFT then relaxed. One cell's values scatter about the glass's. Springs kept the hot anions from pairing. So fast a quench leaves more disorder than a real glass has, and the composition may really crystallise or unmix. VASP then calculated the cells in r²SCAN+rVV10 at one k-point, without spin. A cell counts as relaxed if no force is over 0.15 eV/Å. A learned potential proposes how the ions follow a strain or a field, and directions in which it slides are pinned. That can leave one cell's modulus a fifth too high. The moduli are Voigt's averages, an upper bound. Neighbours are counted within 1.32 times the cation's usual distance to its three nearest anions, and their means are over the cations. The mean bond length averages each kind of bond's median. The formation energy is from the elements' crystals and molecules, whose runs had their own cutoff and k-meshes, with no correction. The electrons' responses are plain r²SCAN's. The spectrum is of independent electrons on a finer mesh, with the empty bands raised by HSE06's shift. Tauc's line is fitted where α is 30,000 to 200,000 per cm, and no gap is given where it ends well below the cells' lowest transitions. The index is at 633 nm, from ε∞ in a finite field, with that spectrum's dispersion.", "check_against_measurements": {"summary": "Against measurements on dense films and bulk glasses of oxides and oxynitrides, this method's mean error, and its root-mean-square error in a change, were: density 1% low and 5% (45 cases); Young's modulus 18% low and 21% (29 cases); index 1% high and 3% (34 cases); dielectric constant κ 3% low and 37% (76 cases); Tauc gap 13% low and 23% (31 cases, and 1 with no value). Over amorphous materials of all sorts, they were 1% high and 2% for 50 bond lengths, and 1% high and 13% for 53 coordination numbers. No formation energy or thermal conductivity was compared.", "properties": {"density": {"bar": "met", "least_change_taken_as_resolved": "12%"}, "Young's modulus": {"bar": "missed, with an error in a change of 21% (23% among films), against a bar of 11% and 64% for predicting no change", "least_change_taken_as_resolved": "26%"}, "refractive index": {"bar": "missed, with an error in a change of 4.1% among films, against a bar of 3.5% and 19% for predicting no change", "least_change_taken_as_resolved": "7%"}, "dielectric constant κ": {"bar": "missed, with an error in a change of 37% (45% among films), against a bar of 15% and 90% for predicting no change", "least_change_taken_as_resolved": "57%"}, "Tauc gap": {"bar": "missed, with an error in a change of 23%, against a bar of 9% and 39% for predicting no change", "least_change_taken_as_resolved": "26%"}, "mean bond length": {"bar": "missed, with an error in a change of 2.7% among films, against a bar of 2% and 22% for predicting no change", "least_change_taken_as_resolved": "4%"}, "mean coordination number": {"bar": "missed, with an error in a change of 13% (15% among films), against a bar of 10% and 69% for predicting no change", "least_change_taken_as_resolved": "17%"}}}, "atoms_in_the_cell": {"O": 68, "Ta": 16, "Ti": 14}, "density_g_per_cm3": 5.861, "youngs_modulus_gpa": 104.193, "mean_coordination": 5.5, "mean_bond_length_angstrom": 1.933, "formation_energy_ev_per_atom": -3.127, "bulk_modulus_gpa": 71.931, "shear_modulus_gpa": 41.393, "failures": [], "structure_from_the_learned_potential": {"cubic_cell_side_angstrom": 10.965, "positions_angstrom": {"O": [[9.014, 5.492, 7.755], [3.314, 9.709, 0.534], [2.138, 0.86, 6.629], [7.527, 0.391, 6.596], [4.589, 2.948, 6.325], [10.103, 7.063, 10.037], [2.273, 8.044, 9.721], [3.992, 7.191, 1.663], [3.055, 3.094, 0.556], [7.057, 2.956, 5.3], [7.641, 7.002, 9.381], [5.921, 7.899, 5.786], [6.462, 6.907, 3.297], [0.507, 2.747, 4.107], [1.035, 7.862, 1.402], [10.081, 10.354, 2.798], [7.126, 2.91, 7.814], [4.412, 3.658, 2.928], [8.1, 2.206, 0.099], [1.072, 10.883, 4.211], [4.841, 5.394, 5.044], [10.617, 0.892, 7.621], [9.937, 9.991, 5.893], [1.619, 3.198, 9.583], [5.754, 9.322, 1.697], [1.422, 5.758, 3.186], [8.683, 4.693, 10.785], [6.19, 5.601, 7.482], [1.021, 8.077, 4.547], [0.338, 7.543, 7.625], [5.994, 3.228, 10.519], [2.266, 4.434, 5.161], [9.474, 3.504, 6.1], [9.754, 6.218, 1.698], [2.571, 0.776, 9.067], [3.188, 1.863, 4.15], [8.972, 10.303, 0.548], [0.095, 1.392, 10.072], [9.153, 8.254, 3.767], [4.514, 0.245, 6.212], [2.236, 5.671, 8.48], [3.91, 10.04, 4.006], [4.647, 9.81, 8.92], [5.512, 7.941, 10.563], [4.76, 0.831, 1.929], [5.347, 1.238, 8.298], [10.336, 1.745, 1.449], [2.596, 9.324, 7.294], [2.925, 6.878, 6.172], [7.44, 0.39, 2.496], [1.731, 1.477, 1.957], [0.486, 4.101, 0.937], [7.482, 3.396, 2.446], [1.065, 3.147, 7.145], [7.755, 5.658, 5.229], [4.586, 5.16, 9.801], [2.169, 5.922, 0.276], [8.43, 0.804, 9.118], [9.207, 9.258, 8.507], [4.471, 7.291, 8.174], [5.955, 1.082, 4.394], [9.3, 1.526, 4.068], [6.63, 5.764, 0.697], [8.572, 7.803, 6.461], [0.113, 5.623, 5.658], [6.123, 0.343, 10.609], [7.863, 8.034, 1.231], [6.966, 9.385, 3.99]], "Ta": [[4.999, 9.781, 10.71], [9.12, 10.811, 7.495], [3.534, 2.172, 2.128], [10.679, 9.354, 4.356], [3.947, 3.81, 4.81], [0.615, 5.943, 1.579], [2.762, 4.73, 9.909], [6.741, 1.797, 9.531], [5.844, 7.283, 1.618], [7.605, 1.999, 3.66], [9.517, 7.339, 8.129], [7.934, 4.4, 6.662], [8.612, 6.596, 0.094], [5.968, 1.572, 6.465], [5.554, 10.444, 3.3], [7.577, 7.545, 4.86]], "Ti": [[2.213, 7.657, 7.958], [7.316, 3.883, 0.657], [2.774, 0.325, 5.06], [0.303, 3.756, 5.69], [3.53, 10.809, 7.838], [1.57, 6.338, 4.991], [0.056, 1.32, 3.171], [4.867, 6.639, 6.434], [8.416, 9.705, 2.176], [1.18, 1.713, 8.292], [5.738, 6.446, 9.132], [9.447, 0.97, 10.916], [1.037, 2.491, 0.401], [2.588, 7.962, 0.535]]}}, "structure_relaxed_by_dft": {"cubic_cell_side_angstrom": 10.965, "positions_angstrom": {"O": [[9.012, 5.483, 7.738], [3.324, 9.731, 0.525], [2.149, 0.89, 6.62], [7.529, 0.406, 6.612], [4.567, 2.94, 6.339], [10.111, 7.033, 10.041], [2.272, 8.058, 9.72], [3.977, 7.204, 1.65], [3.059, 3.12, 0.551], [7.032, 2.965, 5.311], [7.653, 6.99, 9.368], [5.923, 7.91, 5.797], [6.451, 6.904, 3.307], [0.504, 2.773, 4.097], [1.026, 7.884, 1.419], [10.068, 10.373, 2.8], [7.107, 2.913, 7.831], [4.411, 3.669, 2.926], [8.107, 2.196, 0.109], [1.061, 10.905, 4.214], [4.851, 5.389, 5.055], [10.656, 0.833, 7.637], [9.927, 9.983, 5.889], [1.64, 3.211, 9.574], [5.747, 9.312, 1.694], [1.423, 5.746, 3.183], [8.672, 4.671, 10.767], [6.186, 5.589, 7.472], [1.025, 8.078, 4.552], [0.342, 7.534, 7.631], [5.977, 3.19, 10.557], [2.264, 4.441, 5.183], [9.454, 3.491, 6.099], [9.748, 6.204, 1.7], [2.581, 0.779, 9.073], [3.189, 1.871, 4.14], [8.979, 10.3, 0.544], [0.104, 1.429, 10.064], [9.151, 8.262, 3.755], [4.507, 0.236, 6.223], [2.265, 5.682, 8.475], [3.91, 10.038, 4.018], [4.651, 9.781, 8.912], [5.535, 7.92, 10.556], [4.792, 0.836, 1.917], [5.34, 1.228, 8.311], [10.346, 1.735, 1.443], [2.585, 9.332, 7.282], [2.922, 6.891, 6.169], [7.449, 0.394, 2.497], [1.737, 1.502, 1.958], [0.484, 4.109, 0.929], [7.481, 3.4, 2.459], [1.029, 3.152, 7.149], [7.775, 5.67, 5.224], [4.608, 5.174, 9.813], [2.161, 5.945, 0.265], [8.455, 0.821, 9.119], [9.189, 9.241, 8.521], [4.472, 7.288, 8.17], [5.968, 1.07, 4.41], [9.309, 1.537, 4.087], [6.643, 5.74, 0.724], [8.575, 7.792, 6.459], [0.09, 5.627, 5.638], [6.162, 0.311, 10.592], [7.852, 8.022, 1.229], [6.964, 9.388, 3.98]], "Ta": [[5.023, 9.766, 10.707], [9.129, 10.792, 7.502], [3.55, 2.178, 2.117], [10.683, 9.363, 4.349], [3.939, 3.806, 4.816], [0.62, 5.958, 1.572], [2.78, 4.736, 9.919], [6.751, 1.791, 9.524], [5.841, 7.271, 1.619], [7.608, 1.994, 3.668], [9.504, 7.322, 8.132], [7.903, 4.401, 6.643], [8.612, 6.57, 0.101], [5.958, 1.566, 6.474], [5.544, 10.455, 3.291], [7.575, 7.564, 4.851]], "Ti": [[2.199, 7.654, 7.958], [7.308, 3.866, 0.668], [2.775, 0.331, 5.066], [0.271, 3.759, 5.688], [3.536, 10.793, 7.85], [1.557, 6.338, 4.988], [0.056, 1.333, 3.17], [4.852, 6.653, 6.425], [8.415, 9.701, 2.165], [1.186, 1.72, 8.3], [5.752, 6.446, 9.116], [9.456, 0.972, 10.903], [1.043, 2.503, 0.402], [2.579, 7.999, 0.537]]}}, "run_times": ["melt and quench on the learned potential PET-MAD-S 1.6 (with VASP's single points, to correct its pressure), 6 runs (98 to 101 atoms): 5,192 to 10,339 s each on 4 vCPUs (AMD EPYC).", "r²SCAN+rVV10 relaxation in VASP, 6 runs (98 to 101 atoms): 1,023 to 1,956 s each on 16 vCPUs (AMD EPYC).", "r²SCAN response to a field in VASP, 4 runs (98 to 101 atoms): 1,906 to 3,071 s each on 16 vCPUs (AMD EPYC).", "r²SCAN+rVV10 force constants in VASP, 4 runs (98 to 101 atoms): 515 to 1,250 s each on 16 vCPUs (AMD EPYC).", "r²SCAN+rVV10 elastic constants in VASP, 6 runs (98 to 101 atoms): 950 to 1,546 s each on 16 vCPUs (AMD EPYC).", "HSE06 levels in VASP, 4 runs (98 to 101 atoms): 193 to 341 s each on 16 vCPUs (AMD EPYC, Intel Xeon).", "r²SCAN optical spectrum in VASP, 4 runs (98 to 101 atoms): 509 to 967 s each on 16 vCPUs (AMD EPYC, Intel Xeon).", "r²SCAN response to a field in VASP (again, by damped steps, as the Born charges had missed their sum rule) (98 atoms): 3,509 s on 16 vCPUs (AMD EPYC)."]}